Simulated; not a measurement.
{"formula": "Sr2Ti2O5", "space_group": "C2/m", "property": "electric field gradients and quadrupole couplings", "method": {"name": "r²SCAN+U (U = 1.4 eV on Ti)", "program": "dft", "known_error": "In our tests on 74 crystals, none a known magnet or with a U, 83 quadrupole couplings lay typically 10% from the measured ones, but small ones can be far off, and in four salts with nearly degenerate d orbitals Fe's Mössbauer splittings were mostly 1.6 to 3 times too large."}, "notes": ["The gradients are for atoms at rest. Vzz is the tensor's principal value of largest size. A coupling is the size of eQVzz/h, for the isotope's tabulated quadrupole moment Q (Stone, IAEA, INDC(NDS)-0833, 2021). A site's number counts its element's sites in the structure's order.", "At Sr, O1, O2, O3, O4 and O5, a coarser mesh of k-points may change the gradient by up to a quarter, or by 0.04 × 10²¹ V/m² where it is small.", "The gradients are those of the magnetic state, whose order, uneven filling of the orbitals or slight distortion can give a site a gradient or an asymmetry that the structure's symmetry forbids. Where it makes a site's atoms differ, the largest is given. An NQR line leaves out the hyperfine field of that order, which would split it.", "The remaining notes are on the crystal's structure and ground state.", "r²SCAN+U can choose the wrong magnetic order, or give one to a crystal that really has none.", "A U can give moments to a compound with one d electron that really has none, as it does the metal SrVO₃, and VO₂, whose ions really pair.", "With a U, an order of the d orbitals can distort a crystal far more than it really does."], "caution": "Some of these results are doubtful; see the notes after them.", "values": {"sites": {"Sr": {"Vzz_1e21_V_per_m2": -3.76, "asymmetry": 0.45, "isotope": "87Sr", "quadrupole_coupling_size_MHz": 27.7, "highest_NQR_line_MHz": 4.55}, "Ti1": {"Vzz_1e21_V_per_m2": -3.6, "asymmetry": 0.38, "Vzz_axis": "towards a neighbouring O", "isotope": "49Ti", "quadrupole_coupling_size_MHz": 21.5, "highest_NQR_line_MHz": 4.54}, "Ti2": {"Vzz_1e21_V_per_m2": -5.24, "asymmetry": 0.94, "Vzz_axis": "along b (towards a neighbouring O)", "isotope": "49Ti", "quadrupole_coupling_size_MHz": 31.3, "highest_NQR_line_MHz": 6.06}, "O1": {"Vzz_1e21_V_per_m2": 1.76, "asymmetry": 0.45, "isotope": "17O", "quadrupole_coupling_size_MHz": 1.09, "highest_NQR_line_MHz": 0.315}, "O2": {"Vzz_1e21_V_per_m2": 2.09, "asymmetry": 0.48, "isotope": "17O", "quadrupole_coupling_size_MHz": 1.29, "highest_NQR_line_MHz": 0.373}, "O3": {"Vzz_1e21_V_per_m2": 1.26, "asymmetry": 0.46, "isotope": "17O", "quadrupole_coupling_size_MHz": 0.782, "highest_NQR_line_MHz": 0.226}, "O4": {"Vzz_1e21_V_per_m2": 1.03, "asymmetry": 0.3, "isotope": "17O", "quadrupole_coupling_size_MHz": 0.636, "highest_NQR_line_MHz": 0.188}, "O5": {"Vzz_1e21_V_per_m2": -1.96, "asymmetry": 0.29, "isotope": "17O", "quadrupole_coupling_size_MHz": 1.21, "highest_NQR_line_MHz": 0.358}}}, "structure": {"cell": {"a": 7.885, "b": 15.683, "c": 5.588, "beta": 134.86}, "sites": [["Sr", "8j", 0.2493, 0.1322, 0.4963], ["Ti", "4e", 0.25, 0.25, 0], ["Ti", "4i", 0.2539, 0, 0.0188], ["O", "2a", 0, 0, 0], ["O", "2d", 0, 0.5, 0.5], ["O", "4g", 0, 0.2407, 0], ["O", "4h", 0, 0.2598, 0.5], ["O", "8j", 0.2481, 0.1204, 0.9518]], "relaxed_in": "r²SCAN+U (U = 1.4 eV on Ti)", "starting_structure": "a calculated one from the Open Quantum Materials Database"}, "ground_state": {"method": "r²SCAN+U", "program": "dft", "energy_above_hull_meV_per_atom": 72, "magnetic_order": "antiferromagnetic"}, "notes_on_the_results": {"notes": ["Where the asymmetry is near 1, Vzz's sign and axis say little.", "The remaining notes are on the crystal's structure and ground state.", "The crystal's structure is within 0.1 Å of space group Imma.", "The crystal's relaxation began in space group Imma with 18 atoms in the primitive cell, and didn't keep that symmetry.", "The lowest calculated mixture of competing phases rests on the fitted energy of Ti, with which that metal's compounds are usually off by 0.1 eV for each of its atoms, and seldom by over 0.3. Alloys and other metal-rich compounds of Ti are left out in r²SCAN+U, and one of them might lower the mixture.", "The electrons with a U may settle in several states, and this is the lowest that a search found in this cell.", "The crystal comes out as a metal with its U, which suits insulators: a U favours moments, and an order of charges or orbitals that would open a gap can be missed."]}, "run_times": {"this_property": ["r²SCAN+U single point with electric field gradients, 2 runs (36 atoms, spin-polarised): 79 s (128 k-points) and 91 s (200 k-points) on 16 vCPUs (AMD EPYC)."]}}